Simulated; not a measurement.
{"formula": "BaAgF6", "space_group": "R-3m", "property": "magnetic ground state among collinear orders", "method": {"name": "r²SCAN", "program": "dft", "known_error": "On oxides and halides that come out as metals without a U in our tests, it told rightly whether a magnet has a net moment or is an antiferromagnet in 25 of 44, and gave moments to 32 of 38 that have no magnetic order. Its competing phases and elements may have used any of our builds. Put on one zero, their energies agreed within 0.13 meV per atom in nine of ten, but about one magnetic run in fifty ended in another state."}, "notes": ["The moments are spins alone, and a site's is that within a sphere whose radius is about 0.4 of its atom's shortest bond.", "The polarisation is averaged over about 0.1 eV.", "Without a U, r²SCAN can turn an insulating oxide or halide with moments into a metal.", "r²SCAN can give a metal moments that are too large, or that the real one lacks, and can choose the wrong order."], "caution": "Some of these results are doubtful; see the notes after them.", "structure": {"cell": {"a": 7.539, "c": 7.211}, "sites": [["Ag", "3a", 0, 0, 0], ["Ba", "3b", 0, 0, 0.5], ["F", "18h", 0.1179, 0.8821, 0.1727]], "relaxed_in": "r²SCAN", "starting_structure": "a calculated one, made by putting other elements into a structure from the Materials Project or the Crystallography Open Database and relaxing it with the learned potential PET-OMat"}, "values": {"magnetic_order": "ferromagnetic", "kind_of_order_is_decided_in_this_method": false, "net_moment_μB_per_formula_unit": 1.0, "magnetisation_T": 0.099, "site_moments_μB": {"Ag": 0.46, "F": 0.08}, "spin_polarisation_at_fermi_level_percent": 100, "whole_band_gap_of_the_insulating_spin_eV": 1.77, "list_of_orders": [{"order": "parallel spins", "energy_meV_per_magnetic_atom": 0}, {"order": "spins opposed in all of the Ag–Ag pairs at 4.97 Å and none at 6.48 Å", "energy_meV_per_magnetic_atom": 0.8}, {"order": "spins opposed in 1/3 of the Ag–Ag pairs at 4.97 Å and 1/3 at 6.48 Å", "energy_meV_per_magnetic_atom": 15.8}, {"order": "spins opposed in 2/3 of the Ag–Ag pairs at 4.97 Å and 2/3 at 6.48 Å", "energy_meV_per_magnetic_atom": 49}]}, "ground_state": {"method": "r²SCAN", "program": "dft", "energy_above_hull_meV_per_atom": 11}, "notes_on_the_results": {"notes": ["By their coarse meshes of k-points, the list's energies can be several meV off.", "The crystal lies 11 meV per atom above another structure of this formula, one from our own calculations in space group C2/m.", "The magnetic order is undecided, since the lowest states are too close to rank with confidence. One of them has opposed spins and no net moment, and the values are for another.", "This is the lowest state found from nine collinear starts. The list's distances and energies, per Ag, are from rougher runs with fewer k-points, on the structure relaxed from parallel spins. With the full k-points, and relaxed only where that promised a gain, the best other state lies 0.8 meV per Ag higher. The list leaves out further states, from +49 up.", "The Ag ions lie on a symmetry axis and, by a rough count from the net moment, may have their d level partly filled. Uniform strains that split it led to no clearly lower state, but no run started from a Jahn–Teller distortion that alternates from ion to ion. So r²SCAN could have missed a gap that needs such a distortion, or an order of the orbitals or charges.", "It is a half-metal, with its gap in the minority spin."]}}